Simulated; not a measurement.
{"formula": "Mn2GeS4", "space_group": "Pnma", "property": "phonon spectrum", "method": {"name": "harmonic phonons by finite displacements in r²SCAN", "program": "The DFT code for the forces and phonopy 4.13 for the interpolation, with our own scripts for the force constants and sums", "known_error": "In our tests of r²SCAN on magnetic insulators, mostly with a U, the highest optical frequency at Γ, without any longitudinal shift, was typically 1% from the measured one and at worst 35% (17 crystals), and the entropy, which lacks the spins' part, up to 22% too low (4)."}, "notes": ["The force constants are from frozen waves at 8 distinct wavevectors, on a superlattice that is at least 12 Å across.", "The LO–TO splitting is from Born charges and ε∞ found by perturbation theory with PBEsol+U, on the crystal as relaxed in PBEsol+U, with a U of 3.9 eV on Mn, so the longitudinal modes and the highest frequency are less sure than the rest.", "The optical frequencies at Γ are without the shift of the longitudinal modes.", "The sums over the modes are given whether or not the crystal survives to each temperature, and leave out anharmonicity, thermal expansion and the spins' part.", "An instability between the calculated wavevectors could be missed, as could a weak one to a uniform strain.", "The Debye temperature is that of a Debye spectrum with the same mean frequency, and can lie far from the usual one, which rests on the sound waves.", "The dispersion's lines are in the reciprocal axes of the conventional cell, and run from Γ up to the wave that doubles the primitive cell. A point with * is interpolated, which is least sure for the lowest branches, and can make a real mode imaginary. At ζ = 0 the longitudinal modes have their shift for that direction.", "Wavevectors q are in the reciprocal axes of the conventional cell.", "The remaining notes are on the crystal's structure and ground state.", "r²SCAN can choose the wrong magnetic order, or give one to a crystal that really has none."], "caution": "The crystal's structure or ground state is in some doubt; see the notes after the results.", "values": {"has_imaginary_modes": false, "highest_frequency_cm-1": 432, "optical_frequencies_at_gamma_cm-1": [52, 60, 67, 74, 75, 76, 86, 90, 93, 93, 96, 98, 98, 99, 107, 109, 109, 112, 113, 117, 120, 128, 132, 140, 140, 146, 151, 151, 162, 164, 165, 168, 170, 176, 176, 176, 179, 180, 186, 195, 199, 207, 210, 212, 213, 213, 216, 220, 226, 228, 231, 232, 233, 233, 245, 247, 249, 250, 251, 252, 261, 263, 272, 275, 278, 361, 361, 362, 362, 366, 367, 367, 369, 374, 375, 381, 401, 412, 414, 415, 417], "highest_longitudinal_frequency_at_gamma_cm-1": 432, "frequencies_at_zone_boundary_cm-1": {"q = (1/2, 0, 0)": [34, 34, 34, 34, 63, 63, 71, 71, 85, 85, 87, 87, 94, 94, 97, 97, 102, 102, 110, 110, 111, 111, 124, 124, 125, 125, 141, 141, 144, 144, 161, 161, 172, 172, 174, 174, 178, 178, 180, 180, 183, 183, 194, 194, 208, 208, 211, 211, 215, 215, 225, 225, 232, 232, 233, 233, 246, 246, 250, 250, 250, 250, 258, 258, 267, 267, 278, 278, 362, 362, 362, 362, 367, 367, 368, 368, 375, 375, 402, 402, 413, 413, 417, 417], "q = (0, 1/2, 0)": [58, 58, 59, 59, 71, 71, 74, 74, 82, 82, 94, 94, 98, 98, 101, 101, 102, 102, 112, 112, 112, 112, 126, 126, 136, 136, 139, 139, 155, 155, 155, 155, 161, 161, 162, 162, 175, 175, 176, 176, 193, 193, 199, 199, 202, 202, 207, 207, 219, 219, 228, 228, 233, 233, 234, 234, 236, 236, 247, 247, 250, 250, 258, 258, 273, 273, 274, 274, 360, 360, 361, 361, 368, 368, 368, 368, 392, 392, 393, 393, 413, 413, 413, 413], "q = (1/2, 0, 1/2)": [60, 60, 72, 72, 73, 73, 76, 76, 83, 83, 83, 83, 86, 86, 102, 102, 106, 106, 110, 110, 117, 117, 122, 122, 136, 136, 142, 142, 153, 153, 156, 156, 159, 159, 159, 159, 167, 167, 190, 190, 192, 192, 196, 196, 202, 202, 203, 203, 211, 211, 211, 211, 224, 224, 228, 228, 249, 249, 251, 251, 252, 252, 260, 260, 270, 270, 284, 284, 369, 369, 372, 372, 373, 373, 373, 373, 376, 376, 380, 380, 410, 410, 422, 422], "q = (1/2, 1/2, 0)": [60, 60, 60, 60, 66, 66, 66, 66, 91, 91, 91, 91, 102, 102, 102, 102, 108, 108, 108, 108, 115, 115, 115, 115, 140, 140, 140, 140, 156, 156, 156, 156, 161, 161, 161, 161, 175, 175, 175, 175, 196, 196, 196, 196, 205, 205, 205, 205, 223, 223, 223, 223, 233, 233, 233, 233, 245, 245, 245, 245, 251, 251, 251, 251, 274, 274, 274, 274, 361, 361, 361, 361, 368, 368, 368, 368, 393, 393, 393, 393, 413, 413, 413, 413], "q = (0, 0, 1/2)": [60, 60, 68, 68, 69, 69, 75, 75, 83, 83, 85, 85, 89, 89, 100, 100, 103, 103, 114, 114, 122, 122, 122, 122, 133, 133, 144, 144, 152, 152, 154, 154, 159, 159, 164, 164, 167, 167, 188, 188, 194, 194, 195, 195, 196, 196, 206, 206, 209, 209, 212, 212, 224, 224, 230, 230, 248, 248, 251, 251, 253, 253, 261, 261, 268, 268, 285, 285, 369, 369, 371, 371, 372, 372, 374, 374, 376, 376, 381, 381, 410, 410, 423, 423], "q = (1/2, 1/2, 1/2)": [71, 71, 71, 71, 85, 85, 85, 85, 92, 92, 92, 92, 96, 96, 96, 96, 105, 105, 105, 105, 113, 113, 113, 113, 141, 141, 141, 141, 149, 149, 149, 149, 163, 163, 163, 163, 176, 176, 176, 176, 195, 195, 195, 195, 205, 205, 205, 205, 219, 219, 219, 219, 232, 232, 232, 232, 242, 242, 242, 242, 254, 254, 254, 254, 274, 274, 274, 274, 372, 372, 372, 372, 373, 373, 373, 373, 382, 382, 382, 382, 412, 412, 412, 412], "q = (0, 1/2, 1/2)": [75, 75, 76, 76, 82, 82, 85, 85, 87, 87, 90, 90, 94, 94, 103, 103, 103, 103, 105, 105, 114, 114, 114, 114, 137, 137, 142, 142, 148, 148, 154, 154, 162, 162, 165, 165, 172, 172, 181, 181, 191, 191, 196, 196, 207, 207, 207, 207, 217, 217, 220, 220, 230, 230, 233, 233, 242, 242, 242, 242, 254, 254, 254, 254, 270, 270, 277, 277, 369, 369, 372, 372, 373, 373, 376, 376, 382, 382, 383, 383, 411, 411, 414, 414]}, "dispersion_cm-1": {"(ζ, 0, 0)": {"ζ = 0": [0, 0, 0, 52, 60, 67, 74, 75, 76, 86, 90, 93, 93, 96, 98, 98, 99, 107, 109, 112, 113, 113, 117, 120, 128, 132, 140, 140, 146, 151, 151, 162, 164, 166, 170, 176, 176, 176, 179, 180, 184, 186, 197, 199, 207, 210, 213, 213, 215, 216, 220, 226, 231, 232, 233, 233, 245, 247, 249, 250, 251, 252, 252, 263, 264, 272, 275, 278, 361, 361, 362, 362, 366, 367, 367, 369, 375, 375, 401, 401, 412, 414, 415, 417], "ζ = 1/4*": [17, 18, 33, 46, 50, 68, 73, 79, 85, 85, 86, 89, 91, 94, 97, 99, 103, 106, 106, 110, 111, 112, 120, 122, 128, 130, 139, 141, 145, 148, 156, 162, 167, 170, 171, 174, 177, 178, 179, 180, 183, 185, 196, 197, 207, 209, 211, 214, 214, 216, 223, 226, 232, 232, 233, 233, 245, 247, 249, 249, 250, 251, 255, 262, 264, 270, 276, 278, 361, 362, 362, 362, 367, 367, 367, 369, 375, 375, 402, 402, 412, 414, 416, 417], "ζ = 1/2": [34, 34, 34, 34, 63, 63, 71, 71, 85, 85, 87, 87, 94, 94, 97, 97, 102, 102, 110, 110, 111, 111, 124, 124, 125, 125, 141, 141, 144, 144, 161, 161, 172, 172, 174, 174, 178, 178, 180, 180, 183, 183, 194, 194, 208, 208, 211, 211, 215, 215, 225, 225, 232, 232, 233, 233, 246, 246, 250, 250, 250, 250, 258, 258, 267, 267, 278, 278, 362, 362, 362, 362, 367, 367, 368, 368, 375, 375, 402, 402, 413, 413, 417, 417]}, "(0, ζ, 0)": {"ζ = 0": [0, 0, 0, 52, 60, 67, 75, 75, 76, 86, 91, 93, 93, 98, 98, 99, 102, 107, 109, 109, 113, 113, 117, 120, 128, 132, 140, 140, 146, 151, 156, 162, 164, 165, 168, 172, 176, 176, 176, 179, 180, 186, 195, 199, 207, 212, 213, 213, 216, 220, 226, 228, 231, 232, 233, 233, 239, 245, 249, 250, 251, 252, 256, 261, 263, 272, 275, 278, 361, 361, 362, 362, 366, 367, 369, 375, 375, 381, 394, 401, 412, 414, 415, 417], "ζ = 1/4*": [30, 31, 55, 63, 64, 71, 72, 77, 80, 82, 90, 92, 94, 97, 98, 102, 105, 106, 107, 107, 110, 119, 122, 125, 127, 130, 146, 146, 148, 154, 155, 159, 161, 162, 163, 166, 170, 174, 184, 185, 189, 190, 191, 192, 204, 206, 210, 216, 219, 223, 224, 226, 229, 230, 236, 237, 239, 241, 247, 250, 250, 250, 256, 261, 267, 272, 274, 277, 360, 361, 361, 361, 366, 368, 369, 371, 382, 387, 395, 399, 412, 414, 414, 416], "ζ = 1/2": [58, 58, 59, 59, 71, 71, 74, 74, 82, 82, 94, 94, 98, 98, 101, 101, 102, 102, 112, 112, 112, 112, 126, 126, 136, 136, 139, 139, 155, 155, 155, 155, 161, 161, 162, 162, 175, 175, 176, 176, 193, 193, 199, 199, 202, 202, 207, 207, 219, 219, 228, 228, 233, 233, 234, 234, 236, 236, 247, 247, 250, 250, 258, 258, 273, 273, 274, 274, 360, 360, 361, 361, 368, 368, 368, 368, 392, 392, 393, 393, 413, 413, 413, 413]}, "(0, 0, ζ)": {"ζ = 0": [0, 0, 0, 52, 60, 67, 74, 75, 76, 86, 90, 93, 93, 96, 98, 98, 99, 107, 109, 109, 113, 113, 117, 120, 128, 132, 140, 140, 146, 151, 151, 162, 164, 165, 168, 170, 176, 176, 179, 180, 186, 192, 195, 199, 207, 210, 212, 213, 213, 216, 220, 226, 228, 232, 233, 233, 234, 245, 247, 249, 250, 251, 253, 261, 272, 275, 278, 296, 361, 361, 362, 366, 366, 367, 367, 369, 375, 375, 381, 401, 414, 415, 417, 432], "ζ = 1/4*": [36, 37, 56, 70, 71, 72, 75, 76, 80, 83, 86, 89, 91, 93, 95, 97, 105, 106, 107, 113, 114, 119, 119, 124, 127, 131, 137, 138, 146, 149, 151, 154, 157, 164, 169, 169, 175, 180, 184, 189, 189, 190, 197, 198, 199, 204, 206, 211, 212, 213, 219, 219, 221, 228, 229, 237, 239, 241, 247, 252, 255, 255, 257, 259, 271, 273, 278, 293, 365, 366, 367, 369, 370, 370, 372, 372, 372, 375, 379, 393, 412, 413, 420, 428], "ζ = 1/2": [60, 60, 68, 68, 69, 69, 75, 75, 83, 83, 85, 85, 89, 89, 100, 100, 103, 103, 114, 114, 122, 122, 122, 122, 133, 133, 144, 144, 152, 152, 154, 154, 159, 159, 164, 164, 167, 167, 188, 188, 194, 194, 195, 195, 196, 196, 206, 206, 209, 209, 212, 212, 224, 224, 230, 230, 248, 248, 251, 251, 253, 253, 261, 261, 268, 268, 285, 285, 369, 369, 371, 371, 372, 372, 374, 374, 376, 376, 381, 381, 410, 410, 423, 423]}}, "density_of_states": {"bin_width_cm-1": 25, "percent_of_modes": [0, 1, 6, 11, 11, 6, 10, 8, 10, 9, 7, 2, 0, 0, 10, 5, 5, 0]}, "mean_frequency_cm-1": 206, "mean_frequency_by_element_cm-1": {"Mn": 134, "Ge": 208, "S": 242}, "debye_temperature_of_the_mean_frequency_K": 396, "widest_gap_cm-1": 64, "branch_groups": [{"branches": 68, "range_cm-1": [0, 296], "kinetic_energy_percent": {"S": 53, "Mn": 35, "Ge": 12}}, {"branches": 12, "range_cm-1": [360, 402], "kinetic_energy_percent": {"S": 79, "Ge": 19}}, {"branches": 4, "range_cm-1": [409, 432], "kinetic_energy_percent": {"S": 69, "Ge": 31}}], "zero_point_energy_meV_per_atom": 38.4, "vibrational_free_energy_meV_per_atom": {"50 K": 38, "100 K": 35, "200 K": 19, "298 K": -7, "600 K": -129, "1000 K": -350}, "vibrational_entropy_J_per_K_mol_atoms": {"50 K": 2.7, "100 K": 9.3, "200 K": 21.2, "298 K": 29.8, "600 K": 46.4, "1000 K": 58.9}, "isochoric_heat_capacity_J_per_K_mol_atoms": {"50 K": 5.8, "100 K": 13.5, "200 K": 20.4, "298 K": 22.6, "600 K": 24.3, "1000 K": 24.7}, "isochoric_specific_heat_at_298_K_J_per_g_K": 0.51, "mean_on_site_force_constant_N_per_m": {"Mn": 69, "Ge": 256, "S": 129}, "rms_displacement_along_one_axis_at_298_K_Å": {"Mn": 0.114, "Ge": 0.089, "S": 0.097}, "rms_displacement_along_one_axis_at_0_K_Å": {"Mn": 0.052, "Ge": 0.041, "S": 0.052}, "rms_displacement_by_axis_at_298_K_Å": {"Mn": {"a": 0.115, "b": 0.115, "c": 0.111}, "Ge": {"a": 0.093, "b": 0.095, "c": 0.078}, "S": {"a": 0.099, "b": 0.1, "c": 0.091}}}, "structure": {"cell": {"a": 12.717, "b": 7.403, "c": 6.021}, "sites": [["Mn", "4a", 0, 0, 0], ["Mn", "4c", 0.2713, 0.25, -0.0067], ["Ge", "4c", 0.0895, 0.25, 0.4146], ["S", "4c", 0.0927, 0.25, 0.7789], ["S", "4c", 0.4298, 0.25, 0.2426], ["S", "8d", 0.1677, 0.0157, 0.2495]], "relaxed_in": "r²SCAN", "starting_structure": "a measured one from the Crystallography Open Database"}, "ground_state": {"method": "r²SCAN", "program": "dft", "energy_above_hull_meV_per_atom": 0, "magnetic_order": "antiferromagnetic"}, "notes_on_the_results": {"notes": ["The zone's boundary is listed only where a wave doubles the cell. The softest mode there has 39% of its kinetic energy on S, 38% on Mn and 23% on Ge, and moves the atoms mostly along b.", "The forces are those of its calculated antiferromagnetic order at 0 K.", "The remaining notes are on the crystal's structure and ground state.", "The crystal's relaxation moved far from the starting structure.", "An atom of Mn has a shortest bond of 2.51 Å, against 2.28 in the starting structure. So it may have ended in a higher spin state than the real crystal's, and then the structure, moments and gap aren't the real one's.", "Without a U, the gap in r²SCAN of a compound with moments on an open d shell can be several times too narrow."]}, "run_times": {"this_property": ["r²SCAN single point, 115 runs (spin-polarised): from 47 s (28 atoms, 64 k-points) to 5.1 min (56 atoms, 32 k-points) on 16 vCPUs, summing to 4.1 h.", "PBEsol+U single point (28 atoms, 18 k-points, spin-polarised): 24 s on 4 vCPUs (AMD EPYC).", "PBEsol+U single point (28 atoms, 90 k-points, spin-polarised): 20 s on 16 vCPUs (AMD EPYC).", "PBEsol+U relaxation (28 atoms, 18 k-points, spin-polarised, 5 steps): 15 s on 16 vCPUs (AMD EPYC).", "PBEsol+U single point with band energies, 3 runs (28 atoms, 90 k-points, spin-polarised): from 29 s (bands at 13 k-points) to 47 s (bands at 81 k-points) on 16 vCPUs (AMD EPYC), summing to 1.9 min.", "PBEsol+U DFPT permittivity and Born charges with their ground state (28 atoms, 48 k-points, 192-point k-mesh for the field's response in a reduced basis, spin-polarised): 11 min on 32 vCPUs (AMD EPYC).", "phonopy, phonon spectrum and thermal properties from given force constants (28 atoms): 8 s on 4 vCPUs (Intel Xeon).", "phonopy, phonon density of states from given force constants (28 atoms): 4 s on 4 vCPUs (Intel Xeon).", "phonopy, phonon dispersion from given force constants (28 atoms): 2 s on 4 vCPUs (Intel Xeon).", "Together these used 71 vCPU-hours."]}}